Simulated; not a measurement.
{"formula": "Ce2Si7", "space_group": "Cmmm", "property": "electric field gradients and quadrupole couplings", "method": {"name": "r²SCAN", "program": "dft", "known_error": "In our tests on 74 crystals, 83 quadrupole couplings of various elements lay typically 10% from the measured ones, and within 25% four times in five, though small ones can be far off."}, "notes": ["The gradients are for atoms at rest. Vzz is the tensor's principal value of largest size. A site's number counts its element's sites in the structure's order.", "Spin–orbit coupling is left out, which can move the gradients at and beside Ce. In our tests it moved some heavy elements' by next to nothing, and Bi's in Bi₂Se₃ by over half.", "The remaining notes are on the crystal's structure and ground state.", "r²SCAN leaves the 4f electron of trivalent Ce at the Fermi level, which can make an insulator a metal. A partly filled 4f shell has several states in r²SCAN, and a calculation can end in one that is up to 0.1 eV per atom above the lowest."], "values": {"sites": {"Ce": {"Vzz_1e21_V_per_m2": null}, "Si1": {"Vzz_1e21_V_per_m2": 2.98, "asymmetry": 0.12, "Vzz_axis": "along a"}, "Si2": {"Vzz_1e21_V_per_m2": 3.45, "asymmetry": 0.1, "Vzz_axis": "along c"}, "Si3": {"Vzz_1e21_V_per_m2": -1.53, "asymmetry": 0.63, "Vzz_axis": "along c"}}}, "structure": {"cell": {"a": 7.061, "b": 9.903, "c": 4.445}, "sites": [["Ce", "4i", 0, 0.2951, 0], ["Si", "2c", 0.5, 0, 0.5], ["Si", "4g", 0.1796, 0, 0], ["Si", "8q", 0.1909, 0.1312, 0.5]], "relaxed_in": "r²SCAN", "starting_structure": "a calculated one from the Materials Project"}, "ground_state": {"method": "r²SCAN", "program": "dft", "energy_above_hull_meV_per_atom": 150, "magnetic_order": "none"}, "notes_on_the_results": {"notes": ["In 10²¹ V/m², Vzz comes out as −5.16 (asymmetry 0.48) at Ce. That isn't given as a value, since the f shell may be partly filled, and this calculation can't be relied on for which of its orbitals are filled.", "By Löwdin's projections, Si1's p orbital along the axis of Vzz holds 0.80 electrons, and the two across it 0.96 each on average; Si2's p orbital along the axis of Vzz holds 0.77 electrons, and the two across it 0.92 each on average; Si3's p orbital along the axis of Vzz holds 0.95 electrons, and the two across it 0.88 each on average. These counts move charge from anions to cations, so they compare only between sites with like neighbours, and to about 0.03 electron. In our tests an imbalance of under 0.2 electron followed the gradient poorly."]}, "run_times": {"this_property": ["r²SCAN single point with electric field gradients, 2 runs (9 atoms): 17 s (1,134 k-points) and 34 s (2,496 k-points) on 16 vCPUs (AMD EPYC).", "r²SCAN single point (9 atoms, 576 k-points): 56 s on 4 vCPUs (AMD EPYC).", "Together these used 17 vCPU-minutes."]}}